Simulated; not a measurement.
{"formula": "InTiSe2", "space_group": "R-3m", "property": "Bader charges", "method": {"name": "r²SCAN, with Bader's analysis of the density", "program": "our DFT code", "known_error": "In our tests on over 100 crystals, our DFT code's and VASP's mean charges of an element differed by 0.01 e in the median, and by about 0.3 e at most, in perchlorates, where our DFT code's match a calculation with all the electrons."}, "notes": ["A Bader charge is not an oxidation state: in a salt it's usually smaller, and in an alloy it also counts how the atoms share the space.", "Our own script averages the atoms' charges, and gives any maximum of the density on a bond between two like atoms of a non-metal or metalloid to those atoms.", "Electrons between the atoms, as in an electride, count as an atom's unless the density has a maximum there."], "caution": "The crystal's structure or ground state is in some doubt; see the notes after the results.", "structure": {"cell": {"a": 3.523, "c": 27.404}, "sites": [["In", "3a", 0, 0, 0], ["Ti", "3b", 0, 0, 0.5], ["Se", "6c", 0, 0, 0.1106]], "relaxed_in": "r²SCAN", "starting_structure": "a calculated one from the Alexandria database"}, "values": {"mean_charges_e": {"In": 0.3, "Ti": 1.66, "Se": -0.98}, "mean_basin_volumes_Å3": {"In": 32.0, "Ti": 9.6, "Se": 28.3}}, "ground_state": {"method": "r²SCAN", "program": "our DFT code", "energy_above_hull_meV_per_atom": 47, "magnetic_order": "ferromagnetic", "kind_of_order_is_decided_in_this_method": false}, "notes_on_the_results": {"notes": ["The remaining notes are on the crystal's structure and ground state.", "The magnetic order is undecided, since the lowest states are too close to rank with confidence. DFT often gives a metal weak moments that the real one lacks, so this one's may not be real."]}, "run_times": {"this_property": ["Our DFT code, r²SCAN single point with Bader charges (4 atoms, 2,700 k-points, spin-polarised): 43 s on 16 vCPUs (AMD EPYC)."]}}